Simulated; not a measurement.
{"formula": "Cu2CdSnSe4", "space_group": "I-42m", "property": "the band gap in LAK, TASK, mTASK or HLE17, semilocal stand-ins for a hybrid", "method": {"name": "a meta-GGA made for gaps, starting from the crystal as relaxed in r²SCAN", "program": "VASP 6.6.1", "settings": {"functional": "LAK"}, "run_in": "LAK", "in_general": "Each meta-GGA is self-consistent on the ground state's structure and magnetic order, without spin–orbit coupling. In our tests against measured gaps, mean errors for s–p semiconductors and wide-gap insulators were: TASK +0.1 and −0.5 eV, mTASK +0.4 and +0.5, LAK −0.2 and −2.4, HLE17 −0.3 and −1.7, and r²SCAN −0.6 and −2.5. All were low for oxides with empty d shells, and TASK averaged −0.7 in oxides and fluorides. VASP gives the levels, and our own scripts find the band edges. Any check in GPAW calls Libxc through a wrapper of our own for LAK and HLE17, and makes some of its PAW files afresh."}, "structure": {"cell": {"a": 5.853, "c": 11.467}, "sites": [["Cu", "4d", 0, 0.5, 0.25], ["Cd", "2a", 0, 0, 0], ["Sn", "2b", 0, 0, 0.5], ["Se", "8i", 0.2441, 0.2441, 0.3595]], "relaxed_in": "r²SCAN", "starting_structure": "a measured one from the Crystallography Open Database"}, "values": {"band_gap_in_LAK_in_eV": 0.19, "excess_of_the_least_direct_gap_over_the_band_gap_in_LAK_in_eV": 0}, "notes_on_the_results": {"notes": ["Band gap in LAK, by VASP, on the structure that r²SCAN gave: 0.19 eV, direct, at Γ.", "Band gap in r²SCAN itself, by our DFT code in the ground state: none, or under 0.05 eV, as the valence and conduction bands touch or nearly do. The valence bands' top is at a point near k = (0.02, 0, 0.01), and the conduction bands' bottom at Γ. The bands cross or nearly do, for instance at Γ. Here k is in the reciprocal axes of the conventional cell."]}, "run_times": {"this_calculation": ["VASP, LAK ground state and band-edge search (8 atoms, 147 k-points): 3.0 min on 16 vCPUs (AMD EPYC)."]}}